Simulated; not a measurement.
{"formula": "La2Ni2O5", "space_group": "P4_2/m", "property": "spin–orbit splittings at the band edges", "method": {"name": "r²SCAN with spin–orbit coupling", "program": "dft", "known_error": "In our tests on 11 semiconductors with no atom heavier than tellurium, r²SCAN's split-off energies were typically 5% under the measured ones (in Carrier and Wei, arXiv:cond-mat/0403409), while its gaps are usually too narrow, and its spin splittings have had only one test against measurement (Sakano et al., arXiv:1205.3005)."}, "notes": ["The bands, and so the gap, were made self-consistent with spin–orbit coupling, with no atom moved.", "The crystal has an inversion, which with time reversal keeps every level twofold, so no band's spins are split.", "The remaining notes are on the crystal's structure and ground state.", "In a compound of low-spin Fe, Co or Ni without moments, the gap in r²SCAN+U can be too wide as well as too narrow."], "caution": "The crystal's structure or ground state is in some doubt; see the notes after the results.", "structure": {"cell": {"a": 6.631, "c": 5.386}, "sites": [["La", "4j", 0.1089, 0.27, 0], ["Ni", "4j", 0.4124, 0.6734, 0], ["O", "2e", 0, 0, 0.25], ["O", "8k", 0.2233, 0.5879, 0.2443]], "relaxed_in": "r²SCAN+U (U = 2.4 eV on Ni)", "starting_structure": "a guess, made by putting other elements into another crystal's structure, and relaxing or resizing it with learned potentials"}, "values": {"r²SCAN_gap_without_the_coupling_eV": 1.0, "r²SCAN_gap_with_the_coupling_eV": 1.0, "valence_top_at": "R", "conduction_bottom_at": "Γ", "valence_spin_splitting_meV": 0, "valence_spin_splitting_coefficient_α_eV_Å": 0, "conduction_spin_splitting_meV": 0, "conduction_spin_splitting_coefficient_α_eV_Å": 0}, "ground_state": {"method": "r²SCAN+U", "program": "dft", "energy_above_hull_meV_per_atom": 148, "magnetic_order": "none"}, "notes_on_the_results": {"notes": ["Without the coupling, neither edge is a threefold level that lies clear of the other bands, so no split-off energy is given.", "The remaining notes are on the crystal's structure and ground state.", "Another structure of this formula, one from the Materials Project in space group Ima2, lies 72 meV per atom below the crystal.", "Another structure of this formula, one from the Materials Project in space group C2/c, lies 56 meV per atom below the crystal."]}, "run_times": {"this_property": ["r²SCAN single point, 2 runs (18 atoms): 8 s (48 k-points) and 15 s (160 k-points) on 4 vCPUs (AMD EPYC).", "r²SCAN single point with band energies (18 atoms, 48 k-points, bands at 63 k-points): 9 s on 16 vCPUs (AMD EPYC).", "r²SCAN single point with band energies (18 atoms, 48 k-points, bands at 18 k-points): 10 s on 4 vCPUs (AMD EPYC).", "r²SCAN+SOC single point with band energies (18 atoms, 48 k-points, with a search for the band edges over many further k-points): 12 s on 16 vCPUs (AMD EPYC).", "Together these used 7.8 vCPU-minutes."]}}